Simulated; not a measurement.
{"formula": "Cs3Na2Cl5", "space_group": "Immm", "property": "electric field gradients and quadrupole couplings", "method": {"name": "r²SCAN+rVV10", "program": "dft", "known_error": "In our tests on 74 crystals, 83 quadrupole couplings of various elements lay typically 10% from the measured ones, and within 25% four times in five, though small ones can be far off."}, "notes": ["The gradients are for atoms at rest. Vzz is the tensor's principal value of largest size. A coupling is the size of eQVzz/h, for the isotope's tabulated quadrupole moment Q (Stone, IAEA, INDC(NDS)-0833, 2021). A site's number counts its element's sites in the structure's order.", "The remaining notes are on the crystal's structure and ground state.", "The gap of a halide in r²SCAN+rVV10 is typically 25 to 35% too narrow, by our tests."], "values": {"sites": {"Cs1": {"Vzz_1e21_V_per_m2": 2.6, "asymmetry": 0.62, "isotope": "133Cs", "quadrupole_coupling_size_MHz": 0.216, "highest_NQR_line_MHz": 0.044}, "Cs2": {"Vzz_1e21_V_per_m2": 1.65, "asymmetry": 0.15, "isotope": "133Cs", "quadrupole_coupling_size_MHz": 0.137, "highest_NQR_line_MHz": 0.029}, "Na": {"Vzz_1e21_V_per_m2": -0.53, "asymmetry": 0.6, "isotope": "23Na", "quadrupole_coupling_size_MHz": 1.34, "highest_NQR_line_MHz": 0.708}, "Cl1": {"Vzz_1e21_V_per_m2": 0.66, "asymmetry": 0.36, "Vzz_axis": "along a", "isotope": "35Cl", "quadrupole_coupling_size_MHz": 1.3, "highest_NQR_line_MHz": 0.665}, "Cl2": {"Vzz_1e21_V_per_m2": 0.29, "asymmetry": 0.61, "Vzz_axis": "along b (towards a neighbouring Na)", "isotope": "35Cl", "quadrupole_coupling_size_MHz": 0.567, "highest_NQR_line_MHz": 0.301}, "Cl3": {"Vzz_1e21_V_per_m2": 1.13, "asymmetry": 0.76, "Vzz_axis": "along c (towards a neighbouring Na)", "isotope": "35Cl", "quadrupole_coupling_size_MHz": 2.23, "highest_NQR_line_MHz": 1.22}}}, "structure": {"cell": {"a": 4.23, "b": 5.622, "c": 25.866}, "sites": [["Cs", "2a", 0, 0, 0], ["Cs", "4j", 0.5, 0, 0.3874], ["Na", "4j", 0.5, 0, 0.2152], ["Cl", "2c", 0.5, 0.5, 0], ["Cl", "4i", 0, 0, 0.2798], ["Cl", "4j", 0.5, 0, 0.1114]], "relaxed_in": "r²SCAN+rVV10", "starting_structure": "a calculated one, made by putting other elements into a structure from the Materials Project or the Crystallography Open Database and relaxing it with the learned potential PET-OMat"}, "ground_state": {"method": "r²SCAN+rVV10", "program": "dft", "energy_above_hull_meV_per_atom": 24, "magnetic_order": "none"}, "notes_on_the_results": {"notes": ["By Löwdin's projections, Cl1's p orbital along the axis of Vzz holds 1.82 electrons, and the two across it 1.83 each on average; Cl2's p orbital along the axis of Vzz holds 1.91 electrons, and the two across it 1.89 each on average; Cl3's p orbital along the axis of Vzz holds 1.86 electrons, and the two across it 1.84 each on average. These counts move charge from anions to cations, so they compare only between sites with like neighbours, and to about 0.03 electron. In our tests an imbalance of under 0.2 electron followed the gradient poorly."]}, "run_times": {"this_property": ["r²SCAN+rVV10 single point with electric field gradients (10 atoms, 144 k-points): 20 s on 4 vCPUs (Intel Xeon).", "r²SCAN+rVV10 single point (10 atoms, 144 k-points): 14 s on 4 vCPUs (AMD EPYC).", "Together these used 2.3 vCPU-minutes."]}}